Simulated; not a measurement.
{"formula": "SrLaMnTaO6", "space_group": "Pc", "property": "piezoelectric response", "method": {"name": "r²SCAN+U (U = 1.7 eV on Mn), from the Berry phases and stresses of strained cells, the Born charges and the vibrations at Γ, at 0 K, with those charges from Berry phases, and with the electronic permittivity in HSE06, in its magnetic order and averaged over that order's domains", "program": "dft", "known_error": "In our tests of r²SCAN on three crystals like wurtzite, d₃₃ was 2 to 20% from the measured one, and a soft crystal's coefficients, or those whose electrons' and atoms' parts largely cancel, can be much further off; none of those tests was on a magnet."}, "notes": ["Perturbation theory here doesn't take r²SCAN with spin, so the electronic permittivity, on which k² and g rest in part, is HSE06's. In our tests HSE06's electronic permittivity was 5% below the measured one in MnO, and 7 to 25% below PBEsol+U's in four oxides.", "The coefficients are the independent ones of one structural domain, in Voigt's notation, with x along a and y in the plane of a and b. e is for a held strain, and d for a free crystal. Both change sign in the inverted crystal.", "The values leave out spin–orbit coupling.", "The remaining notes are on the crystal's structure and ground state.", "In our tests on oxides of divalent Mn or Ni, the gap in r²SCAN with a U was mostly too narrow, by up to 1.8 eV.", "r²SCAN+U can choose the wrong magnetic order, or give one to a crystal that really has none."], "values": {"largest_longitudinal_e_C_per_m2": 0.44, "largest_longitudinal_d_pC_per_N": 2.3, "largest_shear_d_pC_per_N": 4.9, "size_of_hydrostatic_d_pC_per_N": 1.5, "largest_longitudinal_g_mV_m_per_N": 9.5, "largest_thickness_coupling_k2_percent": 0.3, "largest_shear_thickness_coupling_k2_percent": 0.6, "largest_clamped_film_e31f_C_per_m2": 0.34, "largest_harvesting_figure_GPa": 0.5, "e_C_per_m2": {"e11": -0.29, "e12": -0.04, "e13": -0.08, "e15": 0.18, "e24": -0.33, "e26": -0.16, "e31": 0.03, "e32": -0.18, "e33": -0.36, "e35": -0.02}, "d_pC_per_N": {"d11": -1.5, "d12": 0.5, "d13": 0.1, "d15": 2.4, "d24": -4.0, "d26": -2.9, "d31": 1.2, "d32": -0.5, "d33": -2.0, "d35": -0.3}, "elastic_constants_GPa": {"C11": 246, "C12": 108, "C13": 115, "C22": 214, "C23": 107, "C33": 227, "C44": 83.0, "C55": 74.8, "C66": 55.7, "C15": 1.8, "C25": -4.2, "C35": 4.6, "C46": 0.0}}, "structure": {"cell": {"a": 5.681, "b": 5.791, "c": 9.863, "beta": 125.13}, "sites": [["Sr", "2a", 0, 0.2137, 0], ["La", "2a", 0.4795, 0.2973, 0.4973], ["Mn", "2a", 0.2414, 0.2455, 0.7498], ["Ta", "2a", 0.7424, 0.2467, 0.2502], ["O", "2a", 0.0751, 0.0564, 0.2978], ["O", "2a", 0.4303, 0.4508, 0.2131], ["O", "2a", 0.5089, 0.038, 0.7021], ["O", "2a", 0.5799, 0.2793, 0.0124], ["O", "2a", 0.8865, 0.2251, 0.4894], ["O", "2a", 0.9933, 0.48, 0.7975]], "relaxed_in": "r²SCAN+U (U = 1.7 eV on Mn)", "starting_structure": "a calculated one from the Materials Project"}, "ground_state": {"method": "r²SCAN+U", "program": "dft", "energy_above_hull_meV_per_atom": 0, "magnetic_order": "antiferromagnetic"}, "notes_on_the_results": {"notes": ["The longitudinal e is largest in size along (x, y, z) = (0.13, 0.67, 0.73), at −0.44 C/m². Of that, −0.02 comes from the electrons with the atoms held, and −0.42 from the atoms' shifts.", "A plate's most nearly longitudinal thickness vibration has a coupling k² of up to 0.3%, with the plate's normal along (x, y, z) = (0.14, 0.71, 0.69). Along it, the static permittivity with the cell held is 27.6, and the stiffness against stretching is 247 GPa. A shear thickness vibration's k² is up to 0.6%, with the normal along b. Its motion is along (x, y, z) = (0.01, 0.00, 1.00), with an e of 0.33 C/m² in size and a stiffness at zero field of 83.0 GPa. The static permittivity along that normal is 26.6.", "In a film that its substrate holds in the plane, the transverse coefficient e₃₁,f, which is the charge on its faces for a stretch in the plane, is up to 0.34 C/m² in size, with the film's normal along (x, y, z) = (0.71, 0.71, 0.00). With that normal, e₃₁,f is +0.34 C/m² for a stretch along (x, y, z) = (0.53, −0.53, 0.67), against −0.16 for one across that. Of the +0.34, +0.03 comes from the electrons with the atoms held, and +0.31 from the atoms' shifts, to which the vibration at 281 cm⁻¹ (73% O and 17% Ta, by kinetic energy) gives +0.17. The harvesting figure e₃₁,f²/ε is up to 0.50 GPa, with the normal along (x, y, z) = (0.71, 0.71, 0.00), where the film's relative permittivity is 26.7.", "In size, the largest longitudinal d is 2.3 pC/N, along (x, y, z) = (0.09, 0.67, 0.74). The largest voltage coefficient g of a plate with electrodes on its faces, which is d over the free crystal's permittivity, both along its normal, is 9.5 mV m/N, along (x, y, z) = (−0.93, 0.00, 0.36). The largest shear coefficient of any cut is 4.9 pC/N in size, with the field along b, and the shear in a plane that contains the field. The hydrostatic coefficient, which is the polarisation that an equal pressure on all sides gives, is 1.5 pC/N in size.", "For comparison, the crystal was relaxed again and calculated wholly in PBEsol, with a U of 3.9 eV on Mn. Its volume there is 1.2% smaller. Its gap on the k-mesh is then 3.03 eV. That gives a largest longitudinal e of 0.44 C/m² and d of 2.3 pC/N. That relaxation, and any run in PBEsol with phonons or Berry phases, count in this record's times, but not in its values."]}, "run_times": {"this_property": ["r²SCAN+U finite-difference Γ-point phonons with their ground state (40 atoms, 16 k-points, spin-polarised): 40 min on 16 vCPUs (AMD EPYC).", "r²SCAN+U single point with Berry-phase polarisation, 134 runs (40 atoms, spin-polarised): from 28 s to 2.9 min (both of those: 36 k-points) on 16 vCPUs, summing to 2.3 h.", "HSE06 single point (40 atoms, 9 k-points, spin-polarised): 2.8 min on 16 vCPUs (Intel Xeon).", "HSE06 DFPT permittivity and Born charges with their ground state (40 atoms, 9 k-points, further k-points of its own for the field's response, spin-polarised): 11 min on 32 vCPUs (AMD EPYC).", "PBEsol+U single point, 2 runs (40 atoms, spin-polarised): 24 s (16 k-points) and 78 s (80 k-points) on 16 vCPUs (AMD EPYC).", "PBEsol+U relaxation (40 atoms, 16 k-points, spin-polarised, 6 steps): 41 s on 16 vCPUs (AMD EPYC).", "PBEsol+U single point with band energies, 2 runs (40 atoms, 80 k-points, spin-polarised): 2.5 min (bands at 43 k-points) and 3.4 min (bands at 107 k-points) on 16 vCPUs.", "PBEsol+U DFPT Γ-point phonons, permittivity and Born charges with their ground state (40 atoms, 16 k-points, further k-points of its own for the field's response, spin-polarised): 30 min on 16 vCPUs (Intel Xeon).", "PBEsol+U single point with Berry-phase polarisation, 13 runs (40 atoms, 45 k-points, spin-polarised): 30 s to 1.9 min each on 16 vCPUs, summing to 16 min.", "Together these used 68 vCPU-hours."]}}